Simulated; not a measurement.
{"material": "amorphous TiO₂ on monolayer MoS₂", "family": "amorphous insulators on monolayer channels", "design": {"channel": "MoS2", "host": "Ti", "guest": null, "share": 0.2, "nitrogen": 0}, "what": "one periodic stack of amorphous TiO₂ and monolayer MoS₂, with two interfaces", "formula": "Mo12Ti38H8O80S24", "method": "A stack is periodic, with one perfect trigonal prismatic sheet of 12 formula units between the two faces of a film of the insulator. The film was melted and quenched alone by the learned potential PET-MAD, with every mass set to 25 u, and four hydrogens on each face, which extra anions balance (two H₂O in an oxide). Restraints kept it within 21 Å, the anions apart, and each hydrogen on an anion near its face. That potential, with D3's dispersion, laid the sheet on the film and set the stack's height. Then r²SCAN+rVV10 relaxed its atoms for up to about eight steps at Γ, and r²SCAN at one other k-point lined up the sheet and the film's middle by the potentials at their atoms. The insulator's edges are medians over 6 cells of the glass alone, which PET-MAD quenched and r²SCAN relaxed. They are from PBE0 with 1/ε∞ of exact exchange, in one snapshot of PET-MAD's zero-point and 300 K vibrations. The sheet is cut from the 2H crystal, as r²SCAN+rVV10 relaxes that. Its edges are the free sheet's in HSE06, each moved as spin–orbit coupling moves r²SCAN's. The code is our DFT code, but for the crystal, the spin–orbit shifts and the glass's ε∞, which are VASP's.", "check_against_measurements": {"summary": "This method failed its check, against 20 barriers for holes by photoemission on MoS₂ and WS₂ of one or more layers. A change of insulator was 1.31 eV off (root mean square), where 0.5 was allowed and predicting no change gives 1.28. The values were 1.0 eV off, and the worst, one each of TiO₂ and ZnO, 2.5 eV. Three changes of channel on silica were 0.95 eV off, against 0.57. Six conduction edges by internal photoemission were from 0.4 eV too low to 1.4 eV too high. These figures are from before hydrogen was tethered to the anions in the melt. The channel's gap, which the barrier for electrons subtracts, is unchecked, as are the density, the permittivity and the bonds.", "properties": {}}, "caveats": ["The barriers rest on the dipoles of the film's faces, which the potential and the assumed amount of hydrogen set, and the standard errors leave that out. The potential feels no long-range field, and nothing keeps a film unpolarised. So a stack's barriers are for the film's middle, between faces whose own can differ by 2 eV. An insulator that is grown on a sheet may meet it quite differently, and its screening of the sheet's gap isn't included.", "A stack has a gap if r²SCAN gives it over 0.3 eV at its one k-point. The others are averaged in, and the mean is unsound if they are the majority.", "By our own rule, a cell is partly crystallised if its cations' strongest Bragg peak is over half a perfect crystal's. Glassy ones have 0.15 to 0.4 of it, and some lie between.", "The hybrid's gaps of these glasses can miss those of real films by about 2 eV either way. Silica's is 9.9 eV against a measured 8.9 (Afanas'ev and Stesmans, 2000).", "The quick quench leaves defects in some films, such as molecules of water, or silicon with under four anions."], "against_photoemission": "In this design's mean, the barrier for holes is within 0.1 eV of one group's measured value. In this design's estimate for four sheets, against channels of more than one layer, the barrier for holes is 2.46 eV above one group's measured value. Those two groups' measurements conflict by about 2.5 eV, once the calculated change with thickness is allowed for.", "this_stack": {"electron_barrier_ev": 0.426, "hole_barrier_ev": 2.147, "r2scan_gap_at_one_k_point_ev": 1.69}, "mean_of_all_stacks": {"electron_barrier_ev": 0.47, "hole_barrier_ev": 2.103, "percent_with_a_gap": 100.0}, "partly_crystallised": false, "strongest_bragg_peak_of_the_cations": 0.26, "closest_pair_across_without_hydrogen": {"atoms": "S–O", "angstrom": 2.94}, "hydrogens_on_no_anion": 0, "oxygens_with_two_or_more_hydrogens": 1, "quench_ps": 14.1, "structure_from_learned_potential": {"lattice_angstrom": [[11.0, 0.0, 0.0], [-5.5, 9.526, 0.0], [0.0, 0.0, 23.24]], "sites_fractional": [["Mo", 0.1854, 0.6539, 0.0645], ["S", 0.8498, 0.3206, 0.9982], ["S", 0.8549, 0.323, 0.1313], ["Mo", 0.3515, 0.9881, 0.0654], ["S", 0.0179, 0.655, 0.9981], ["S", 0.0189, 0.6551, 0.1315], ["Mo", 0.1854, 0.1553, 0.0646], ["S", 0.8513, 0.8212, 0.9987], ["S", 0.851, 0.8212, 0.1323], ["Mo", 0.3526, 0.4882, 0.064], ["S", 0.0179, 0.1541, 0.998], ["S", 0.019, 0.1563, 0.1314], ["Mo", 0.5181, 0.8205, 0.0658], ["S", 0.1857, 0.4883, 0.9969], ["S", 0.1859, 0.4856, 0.1298], ["Mo", 0.5179, 0.3214, 0.0652], ["S", 0.1852, 0.9878, 0.9982], ["S", 0.1848, 0.9896, 0.1319], ["Mo", 0.6842, 0.6548, 0.0651], ["S", 0.3523, 0.3213, 0.9977], ["S", 0.3513, 0.3222, 0.1317], ["Mo", 0.851, 0.9878, 0.0655], ["S", 0.5194, 0.6563, 0.998], ["S", 0.5175, 0.6535, 0.132], ["Mo", 0.6848, 0.1545, 0.0663], ["S", 0.3527, 0.8221, 0.9984], ["S", 0.351, 0.8206, 0.1322], ["Mo", 0.8512, 0.4882, 0.0651], ["S", 0.5191, 0.1543, 0.9991], ["S", 0.5174, 0.1552, 0.1326], ["Mo", 0.0181, 0.8218, 0.0652], ["S", 0.6845, 0.4881, 0.9983], ["S", 0.6845, 0.489, 0.1318], ["Mo", 0.0189, 0.3214, 0.0638], ["S", 0.6833, 0.9881, 0.9995], ["S", 0.6847, 0.9875, 0.133], ["O", 0.2752, 0.4565, 0.3763], ["Ti", 0.5025, 0.1485, 0.7158], ["O", 0.7629, 0.0425, 0.6641], ["O", 0.0243, 0.2671, 0.4209], ["Ti", 0.4405, 0.6129, 0.7098], ["Ti", 0.7282, 0.1548, 0.6171], ["Ti", 0.3603, 0.0188, 0.4822], ["Ti", 0.6241, 0.915, 0.7235], ["O", 0.166, 0.6568, 0.574], ["O", 0.8043, 0.2915, 0.4655], ["O", 0.5079, 0.5882, 0.5027], ["O", 0.2984, 0.8914, 0.4276], ["O", 0.6416, 0.5613, 0.5923], ["Ti", 0.8394, 0.4314, 0.7142], ["O", 0.1815, 0.9919, 0.5098], ["Ti", 0.1047, 0.7838, 0.5515], ["O", 0.026, 0.7415, 0.7412], ["O", 0.5621, 0.1214, 0.4946], ["Ti", 0.6886, 0.3214, 0.511], ["Ti", 0.8579, 0.6676, 0.4743], ["O", 0.3683, 0.5184, 0.2776], ["O", 0.538, 0.0442, 0.6193], ["O", 0.7127, 0.2642, 0.6836], ["O", 0.5408, 0.9197, 0.4242], ["Ti", 0.0955, 0.9368, 0.3353], ["Ti", 0.7174, 0.4552, 0.298], ["O", 0.818, 0.9773, 0.8878], ["O", 0.7427, 0.9236, 0.4712], ["O", 0.0942, 0.4033, 0.5306], ["O", 0.07, 0.2072, 0.7178], ["O", 0.0486, 0.502, 0.4224], ["O", 0.8238, 0.804, 0.6833], ["O", 0.5573, 0.4774, 0.8558], ["Ti", 0.8358, 0.686, 0.7422], ["Ti", 0.8902, 0.9531, 0.8223], ["O", 0.0724, 0.9908, 0.7055], ["O", 0.2228, 0.6668, 0.3399], ["Ti", 0.095, 0.6956, 0.2854], ["O", 0.495, 0.3134, 0.5382], ["Ti", 0.1597, 0.4201, 0.4503], ["Ti", 0.0931, 0.2479, 0.5727], ["Ti", 0.4748, 0.5167, 0.3374], ["O", 0.2525, 0.5119, 0.7226], ["O", 0.4815, 0.2808, 0.6639], ["O", 0.571, 0.5576, 0.7315], ["O", 0.3038, 0.0506, 0.7304], ["Ti", 0.4653, 0.41, 0.477], ["O", 0.8169, 0.7386, 0.4147], ["O", 0.0672, 0.7586, 0.3603], ["O", 0.07, 0.0099, 0.4037], ["O", 0.8081, 0.9845, 0.7598], ["O", 0.5207, 0.7544, 0.7631], ["O", 0.3559, 0.1653, 0.4394], ["O", 0.7625, 0.4996, 0.7701], ["O", 0.0591, 0.8299, 0.6215], ["O", 0.0006, 0.3059, 0.6258], ["O", 0.2614, 0.1051, 0.3226], ["O", 0.1574, 0.5878, 0.2395], ["O", 0.5498, 0.2492, 0.778], ["O", 0.9464, 0.3722, 0.7556], ["O", 0.5161, 0.3659, 0.3027], ["O", 0.7177, 0.339, 0.2427], ["O", 0.9211, 0.6012, 0.5631], ["Ti", 0.4048, 0.8574, 0.6069], ["O", 0.0144, 0.3737, 0.3172], ["O", 0.4843, 0.4032, 0.4002], ["O", 0.5091, 0.7791, 0.6561], ["O", 0.4702, 0.9206, 0.2852], ["O", 0.7971, 0.418, 0.3557], ["O", 0.7864, 0.3347, 0.5763], ["O", 0.4231, 0.5297, 0.6316], ["O", 0.9227, 0.8816, 0.3075], ["O", 0.8317, 0.7702, 0.8108], ["Ti", 0.1687, 0.7038, 0.4137], ["O", 0.7276, 0.8195, 0.5896], ["O", 0.8193, 0.5757, 0.6697], ["Ti", 0.5866, 0.99, 0.3477], ["Ti", 0.1541, 0.8726, 0.6939], ["Ti", 0.4553, 0.374, 0.6105], ["O", 0.6693, 0.6218, 0.3088], ["Ti", 0.162, 0.1146, 0.463], ["Ti", 0.5464, 0.6797, 0.5833], ["Ti", 0.2072, 0.4998, 0.3122], ["O", 0.3831, 0.169, 0.8858], ["O", 0.3171, 0.9027, 0.5491], ["Ti", 0.7053, 0.0802, 0.4641], ["Ti", 0.427, 0.2141, 0.3572], ["O", 0.5428, 0.6769, 0.39], ["Ti", 0.9066, 0.3332, 0.3832], ["O", 0.8958, 0.6195, 0.2652], ["O", 0.7724, 0.0909, 0.5469], ["O", 0.7597, 0.1362, 0.385], ["O", 0.4819, 0.7849, 0.5438], ["O", 0.9732, 0.0575, 0.6083], ["Ti", 0.8239, 0.6923, 0.6127], ["Ti", 0.191, 0.1466, 0.7558], ["O", 0.8946, 0.8014, 0.5305], ["Ti", 0.0727, 0.3827, 0.7047], ["Ti", 0.8452, 0.9587, 0.5367], ["Ti", 0.9263, 0.0188, 0.6829], ["Ti", 0.0073, 0.4867, 0.5852], ["Ti", 0.491, 0.7363, 0.4568], ["O", 0.7041, 0.4816, 0.4768], ["O", 0.008, 0.5067, 0.6651], ["Ti", 0.5388, 0.4159, 0.7823], ["O", 0.2901, 0.8342, 0.6664], ["O", 0.0463, 0.7146, 0.4709], ["O", 0.6873, 0.9045, 0.3273], ["O", 0.3458, 0.3135, 0.772], ["O", 0.2688, 0.329, 0.4797], ["Ti", 0.753, 0.7898, 0.3483], ["O", 0.1602, 0.8631, 0.263], ["O", 0.0815, 0.0683, 0.8183], ["O", 0.2573, 0.2786, 0.5988], ["O", 0.0218, 0.1146, 0.5094], ["O", 0.3048, 0.6519, 0.4511], ["O", 0.5434, 0.0123, 0.7404], ["O", 0.528, 0.133, 0.3544], ["H", 0.7982, 0.3266, 0.2399], ["H", 0.886, 0.7024, 0.2613], ["H", 0.24, 0.6463, 0.2167], ["H", 0.4098, 0.958, 0.2758], ["H", 0.4325, 0.27, 0.8893], ["H", 0.8624, 0.0609, 0.9111], ["H", 0.6414, 0.5626, 0.8667], ["H", 0.436, 0.1519, 0.8571]]}, "structure_after_r2scan": {"lattice_angstrom": [[11.0, 0.0, 0.0], [-5.5, 9.526, 0.0], [0.0, 0.0, 23.24]], "sites_fractional": [["Mo", 0.1709, 0.6304, 0.0629], ["S", 0.8365, 0.2968, 0.9961], ["S", 0.8398, 0.2985, 0.1301], ["Mo", 0.3375, 0.9647, 0.0636], ["S", 0.0044, 0.6313, 0.9959], ["S", 0.0047, 0.6316, 0.13], ["Mo", 0.1715, 0.1312, 0.0629], ["S", 0.8382, 0.7987, 0.996], ["S", 0.8379, 0.7976, 0.1307], ["Mo", 0.3384, 0.464, 0.0623], ["S", 0.0041, 0.1305, 0.996], ["S", 0.005, 0.1315, 0.1304], ["Mo", 0.504, 0.7969, 0.064], ["S", 0.1711, 0.4642, 0.9953], ["S", 0.172, 0.4624, 0.129], ["Mo", 0.5046, 0.298, 0.0633], ["S", 0.1718, 0.9645, 0.9959], ["S", 0.1709, 0.9654, 0.1305], ["Mo", 0.6716, 0.6315, 0.0629], ["S", 0.3385, 0.2971, 0.9954], ["S", 0.3378, 0.298, 0.1303], ["Mo", 0.8375, 0.9643, 0.0637], ["S", 0.5054, 0.6322, 0.9957], ["S", 0.5043, 0.6294, 0.1304], ["Mo", 0.6707, 0.1309, 0.0642], ["S", 0.3381, 0.798, 0.9965], ["S", 0.3372, 0.7972, 0.1307], ["Mo", 0.8379, 0.4647, 0.0632], ["S", 0.5047, 0.1308, 0.9965], ["S", 0.5039, 0.1317, 0.1311], ["Mo", 0.0049, 0.7985, 0.0631], ["S", 0.6715, 0.4644, 0.9959], ["S", 0.6713, 0.4656, 0.1302], ["Mo", 0.0046, 0.2973, 0.0626], ["S", 0.669, 0.964, 0.9977], ["S", 0.6709, 0.9638, 0.1314], ["O", 0.2774, 0.46, 0.3764], ["Ti", 0.5078, 0.1536, 0.717], ["O", 0.7685, 0.0499, 0.6628], ["O", 0.0252, 0.2719, 0.4206], ["Ti", 0.4482, 0.6185, 0.7103], ["Ti", 0.7222, 0.1575, 0.6181], ["Ti", 0.3702, 0.0272, 0.4822], ["Ti", 0.6289, 0.9224, 0.7214], ["O", 0.1878, 0.6749, 0.5796], ["O", 0.8136, 0.2974, 0.4668], ["O", 0.5127, 0.5929, 0.5038], ["O", 0.3059, 0.8988, 0.4278], ["O", 0.65, 0.571, 0.5938], ["Ti", 0.8447, 0.4384, 0.7152], ["O", 0.1885, 0.9988, 0.5108], ["Ti", 0.1143, 0.8008, 0.5529], ["O", 0.0272, 0.7537, 0.7437], ["O", 0.5704, 0.1302, 0.4954], ["Ti", 0.6991, 0.3302, 0.5123], ["Ti", 0.8671, 0.6769, 0.4761], ["O", 0.3738, 0.5285, 0.2784], ["O", 0.5366, 0.0425, 0.6205], ["O", 0.7177, 0.268, 0.6852], ["O", 0.5497, 0.9249, 0.4272], ["Ti", 0.1006, 0.9433, 0.3352], ["Ti", 0.7224, 0.4632, 0.2986], ["O", 0.8014, 0.9852, 0.8853], ["O", 0.768, 0.9467, 0.4698], ["O", 0.1025, 0.4145, 0.5303], ["O", 0.0744, 0.2181, 0.7213], ["O", 0.0509, 0.5085, 0.422], ["O", 0.8363, 0.8167, 0.6831], ["O", 0.5447, 0.4698, 0.8546], ["Ti", 0.8333, 0.6918, 0.7433], ["Ti", 0.8824, 0.9582, 0.8234], ["O", 0.0894, 0.0116, 0.706], ["O", 0.2249, 0.6716, 0.3402], ["Ti", 0.0992, 0.7018, 0.2858], ["O", 0.5038, 0.3221, 0.5385], ["Ti", 0.1609, 0.4262, 0.4497], ["Ti", 0.1082, 0.2621, 0.5731], ["Ti", 0.4793, 0.5242, 0.3382], ["O", 0.2609, 0.5258, 0.7247], ["O", 0.4907, 0.2852, 0.6643], ["O", 0.5879, 0.5719, 0.7312], ["O", 0.3099, 0.0538, 0.7362], ["Ti", 0.4664, 0.4138, 0.4777], ["O", 0.8205, 0.745, 0.4173], ["O", 0.0698, 0.764, 0.3614], ["O", 0.0731, 0.0093, 0.4057], ["O", 0.8119, 0.9938, 0.7577], ["O", 0.5289, 0.7623, 0.762], ["O", 0.3621, 0.1736, 0.4408], ["O", 0.7649, 0.5044, 0.7706], ["O", 0.0661, 0.8387, 0.6239], ["O", 0.029, 0.3285, 0.6278], ["O", 0.2644, 0.1155, 0.3245], ["O", 0.157, 0.5911, 0.24], ["O", 0.5545, 0.2552, 0.7789], ["O", 0.952, 0.3838, 0.7576], ["O", 0.5213, 0.3731, 0.3035], ["O", 0.7281, 0.3489, 0.244], ["O", 0.939, 0.6101, 0.5652], ["Ti", 0.3947, 0.8493, 0.608], ["O", 0.0171, 0.3782, 0.317], ["O", 0.4934, 0.4115, 0.4014], ["O", 0.5121, 0.7822, 0.6552], ["O", 0.4692, 0.9186, 0.2887], ["O", 0.7996, 0.4262, 0.3574], ["O", 0.7914, 0.3392, 0.5782], ["O", 0.4296, 0.5345, 0.6325], ["O", 0.9249, 0.8768, 0.3076], ["O", 0.8265, 0.7756, 0.8106], ["Ti", 0.1722, 0.7113, 0.414], ["O", 0.7337, 0.8274, 0.5884], ["O", 0.8257, 0.5847, 0.6704], ["Ti", 0.5903, 0.9934, 0.3493], ["Ti", 0.1581, 0.8817, 0.6974], ["Ti", 0.4678, 0.3828, 0.6111], ["O", 0.6736, 0.6285, 0.3109], ["Ti", 0.1671, 0.1196, 0.4633], ["Ti", 0.5526, 0.6857, 0.5837], ["Ti", 0.2105, 0.5054, 0.3121], ["O", 0.3243, 0.1436, 0.8516], ["O", 0.3251, 0.9146, 0.5501], ["Ti", 0.7163, 0.0894, 0.4646], ["Ti", 0.4325, 0.2221, 0.358], ["O", 0.545, 0.6818, 0.3912], ["Ti", 0.9097, 0.3395, 0.3823], ["O", 0.9004, 0.6322, 0.2689], ["O", 0.7769, 0.0971, 0.5483], ["O", 0.7611, 0.1447, 0.3843], ["O", 0.4852, 0.7885, 0.543], ["O", 0.9819, 0.0739, 0.6099], ["Ti", 0.8336, 0.7065, 0.6155], ["Ti", 0.2041, 0.1498, 0.7628], ["O", 0.9087, 0.8094, 0.5339], ["Ti", 0.0817, 0.3942, 0.7074], ["Ti", 0.8548, 0.9747, 0.5393], ["Ti", 0.9409, 0.0418, 0.6862], ["Ti", 0.0262, 0.5037, 0.5874], ["Ti", 0.4898, 0.7392, 0.4583], ["O", 0.7181, 0.4922, 0.4795], ["O", 0.0134, 0.5162, 0.6673], ["Ti", 0.5441, 0.4224, 0.7803], ["O", 0.296, 0.8432, 0.6704], ["O", 0.0565, 0.7246, 0.473], ["O", 0.6945, 0.9121, 0.3295], ["O", 0.3521, 0.3284, 0.7627], ["O", 0.2721, 0.3358, 0.4794], ["Ti", 0.7585, 0.7959, 0.3505], ["O", 0.1678, 0.8715, 0.2653], ["O", 0.0695, 0.0749, 0.8196], ["O", 0.2715, 0.2865, 0.5973], ["O", 0.033, 0.1259, 0.511], ["O", 0.3052, 0.6551, 0.4516], ["O", 0.5499, 0.0185, 0.7421], ["O", 0.5275, 0.1349, 0.3559], ["H", 0.8092, 0.3374, 0.2392], ["H", 0.892, 0.7166, 0.2715], ["H", 0.2346, 0.6448, 0.214], ["H", 0.4118, 0.958, 0.2769], ["H", 0.354, 0.2248, 0.8761], ["H", 0.851, 0.0634, 0.911], ["H", 0.6158, 0.5584, 0.8704], ["H", 0.4112, 0.1466, 0.8418]]}, "definitions": "The barrier for holes is the channel's valence edge less the insulator's, and that for electrons is the insulator's conduction edge less the channel's. By our own rule, the glass's valence edge passes over one filled level for every 20 anions, which in oxides usually puts it 0.2 to 0.7 eV under the highest, and with nitrogen can put it further. Its conduction edge passes over up to as many empty levels that are spread over fewer than ten atoms.", "run_times": ["r²SCAN and HSE06 on the channel in our DFT code, 2 runs (3 to 12 atoms): 8 to 30 s each on 16 vCPUs (AMD EPYC, Intel Xeon).", "melt, quench and vibrations of the glass with PET-MAD, 6 runs (105 atoms): 1,273 to 3,228 s each on 4 vCPUs (AMD EPYC, Intel Xeon).", "r²SCAN relaxation of the glass in our DFT code, 6 runs (105 atoms): 143 to 1,404 s each on 16 vCPUs (AMD EPYC, Intel Xeon).", "levels of the glass in our DFT code, once with HSE06 and twice with dielectric-dependent PBE0, 6 runs (105 atoms): 282 to 732 s each on 16 vCPUs (AMD EPYC).", "melt and quench of the film with PET-MAD, 16 runs (126 atoms): 887 to 2,590 s each on 4 vCPUs (AMD EPYC, Intel Xeon).", "relaxation of the sheet on the film with PET-MAD and D3, 16 runs (162 atoms): 304 to 731 s each on 4 vCPUs (AMD EPYC, Intel Xeon).", "r²SCAN+rVV10 relaxation of the stack in our DFT code, 16 runs (162 atoms): 61 to 125 s each on 16 vCPUs (AMD EPYC, Intel Xeon)."]}